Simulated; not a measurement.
{"material": "amorphous Al₀.₈Be₀.₂O₁.₄ on 4H-SiC", "family": "amorphous insulators on GaN and silicon carbide", "design": {"channel": "4H-SiC", "host": "Al", "guest": "Be", "share": 0.2, "nitrogen": 0}, "what": "one cell of amorphous Al₀.₈Be₀.₂O₁.₄", "formula": "Al44Be11O77", "method": "Quenched from the melt with the learned potential PET-MAD, which also gave the vibrations, and relaxed with its cell in r²SCAN (our DFT code). The gap with vibrations is from one snapshot, so its difference from the gap at rest is noisy. A gap is at Γ. It passes over one filled level for every 20 anions, and up to as many empty ones that are spread over fewer than ten atoms. Our DFT code is version 0.2.0, and VASP is version 6.6.1, in our patched build r10. PET-MAD gives forces in two ways, as the gradient of its energy and by a quicker direct prediction, which needn't agree with it. This cell was quenched with the gradient, and the glasses in the method's own check against measurements with the direct forces. The optical permittivity is from r²SCAN in VASP.", "check_against_measurements": {"summary": "Barriers for holes were compared with 18 photoemission values from three groups, mostly of simple oxides on GaN. A change of insulator within one group's values was 0.63 eV off, against 1.03 eV for predicting no change, but among the metal oxides alone it was hardly better than predicting no change. Barriers for electrons failed the same check (1.6 eV off, no better than no change), and oxynitrides, the interface's own dipole and the other properties are unchecked.", "properties": {"barrier for holes": {"bar": "missed, with an error in a change of 0.63 eV, where 0.5 was allowed and predicting no change gives 1.03", "least_change_taken_as_resolved": "0.65 eV"}}, "failed": {"barrier for electrons": "an error in a change of 1.63 eV, against a bar of 0.50 and 1.60 for predicting no change"}}, "known_limit": "Against 12 measured cases on GaN and SiC, ten of this method's conduction edges were within about 0.8 eV, as often high as low. MgO's was about 3 eV too low, and that of an oxide of Al and Ti 1.5 eV too high. So a change in the barrier for electrons between insulators was no better than predicting none.", "caveats": ["By our own rule, a cell is partly crystallised if its cations' strongest Bragg peak is over half a perfect crystal's. Glassy ones have 0.15 to 0.4 of it, and some lie between.", "The hybrid's gaps of these glasses can miss those of real films by about 2 eV either way. Silica's is 9.9 eV against a measured 8.9 (Afanas'ev and Stesmans, 2000), and MgO's barriers on GaN are 2.3 eV for holes and 0.1 for electrons, against a measured 1.2 and 2.8 (Supardan and colleagues, 2019)."], "quench_ps": 14.1, "partly_crystallised": false, "density_g_cm3": 2.896, "optical_permittivity_zz": 2.683, "gap_ev": {"r2scan": 4.549, "hse06": 5.648, "dielectric_dependent_pbe0": 7.629, "dielectric_dependent_pbe0_with_vibrations": 7.194}, "cations": {"Al": {"anions_around": 4.5, "median_bond_angstrom": 1.802}, "Be": {"anions_around": 3.636, "median_bond_angstrom": 1.625}}, "largest_force_left_ev_angstrom": 0.057, "structure_from_learned_potential": {"lattice_angstrom": [[11.318, 0.0, 0.0], [0.0, 11.318, 0.0], [0.0, 0.0, 11.318]], "sites_fractional": [["O", 0.3933, 0.6084, 0.2497], ["Al", 0.7241, 0.4834, 0.7813], ["Al", 0.4123, 0.8044, 0.7995], ["Be", 0.9317, 0.1435, 0.4732], ["O", 0.5081, 0.2123, 0.4058], ["O", 0.0704, 0.1508, 0.1728], ["O", 0.3055, 0.0715, 0.5075], ["O", 0.3637, 0.5359, 0.6736], ["Al", 0.5566, 0.1697, 0.0184], ["O", 0.0365, 0.3588, 0.255], ["Al", 0.2333, 0.519, 0.3963], ["O", 0.5031, 0.9911, 0.5514], ["O", 0.6358, 0.1383, 0.6496], ["Be", 0.2444, 0.092, 0.3917], ["O", 0.7475, 0.9853, 0.759], ["O", 0.8574, 0.2015, 0.5817], ["O", 0.1281, 0.898, 0.5754], ["Be", 0.0037, 0.718, 0.0737], ["Al", 0.9024, 0.3257, 0.7354], ["O", 0.7069, 0.5803, 0.662], ["O", 0.9356, 0.4189, 0.5953], ["O", 0.4677, 0.8736, 0.1282], ["Be", 0.8071, 0.3385, 0.5547], ["O", 0.9, 0.2464, 0.0825], ["O", 0.833, 0.8807, 0.9649], ["Al", 0.4891, 0.3699, 0.3964], ["O", 0.0692, 0.2089, 0.4826], ["O", 0.2229, 0.643, 0.0261], ["Al", 0.055, 0.9321, 0.4381], ["Al", 0.7566, 0.7287, 0.6151], ["Al", 0.8527, 0.2934, 0.2296], ["Al", 0.0495, 0.7804, 0.6538], ["O", 0.7827, 0.7601, 0.7794], ["O", 0.2436, 0.1999, 0.3064], ["Al", 0.2255, 0.1477, 0.1598], ["O", 0.6884, 0.535, 0.9218], ["Al", 0.9789, 0.5131, 0.2367], ["Al", 0.1793, 0.3286, 0.7822], ["O", 0.4671, 0.3078, 0.0396], ["Al", 0.3299, 0.3283, 0.9795], ["O", 0.2117, 0.2848, 0.0746], ["O", 0.2802, 0.2396, 0.8599], ["Al", 0.908, 0.7843, 0.8692], ["Al", 0.3842, 0.7356, 0.3516], ["Al", 0.4506, 0.1365, 0.5349], ["O", 0.4727, 0.6573, 0.8331], ["O", 0.6196, 0.6863, 0.2056], ["Be", 0.7142, 0.4034, 0.3189], ["O", 0.3147, 0.8557, 0.9226], ["Al", 0.2543, 0.6438, 0.1774], ["O", 0.123, 0.4578, 0.8624], ["O", 0.0482, 0.2747, 0.7254], ["O", 0.9454, 0.6617, 0.1774], ["Al", 0.576, 0.4117, 0.9689], ["O", 0.1149, 0.4618, 0.4786], ["Al", 0.6117, 0.9716, 0.6669], ["Be", 0.5885, 0.92, 0.4649], ["Al", 0.1721, 0.7817, 0.9244], ["Al", 0.7836, 0.9626, 0.088], ["Al", 0.532, 0.5607, 0.1991], ["O", 0.0449, 0.824, 0.3255], ["Al", 0.3636, 0.9434, 0.042], ["O", 0.4417, 0.2595, 0.6348], ["O", 0.3043, 0.6523, 0.4625], ["O", 0.2697, 0.7854, 0.2495], ["O", 0.675, 0.2973, 0.9957], ["O", 0.1588, 0.9988, 0.3436], ["O", 0.879, 0.4498, 0.83], ["O", 0.6736, 0.8579, 0.5703], ["Al", 0.237, 0.5607, 0.8955], ["Al", 0.284, 0.9529, 0.6147], ["O", 0.7096, 0.2603, 0.2746], ["O", 0.6704, 0.901, 0.1687], ["O", 0.7315, 0.3486, 0.6898], ["O", 0.5168, 0.5394, 0.0485], ["Al", 0.6184, 0.1433, 0.312], ["O", 0.9509, 0.5919, 0.3853], ["O", 0.2462, 0.9974, 0.1302], ["O", 0.7129, 0.08, 0.0094], ["O", 0.5496, 0.4203, 0.801], ["O", 0.9748, 0.6636, 0.9463], ["O", 0.6244, 0.7812, 0.9791], ["O", 0.3293, 0.0253, 0.7401], ["O", 0.8756, 0.9949, 0.207], ["O", 0.8015, 0.8161, 0.3461], ["Al", 0.1546, 0.8879, 0.2173], ["O", 0.5756, 0.4456, 0.2919], ["Al", 0.084, 0.2327, 0.3304], ["O", 0.7396, 0.4032, 0.4578], ["Al", 0.2771, 0.6605, 0.6283], ["Al", 0.6584, 0.5168, 0.5269], ["O", 0.1619, 0.5532, 0.26], ["O", 0.6853, 0.6508, 0.4592], ["O", 0.2297, 0.6837, 0.8057], ["O", 0.0105, 0.4558, 0.0673], ["Al", 0.3726, 0.4015, 0.5902], ["O", 0.6746, 0.0131, 0.3809], ["O", 0.0948, 0.8232, 0.0699], ["O", 0.5241, 0.4414, 0.5327], ["O", 0.3495, 0.4601, 0.8977], ["O", 0.5468, 0.8914, 0.79], ["Be", 0.4402, 0.5218, 0.7909], ["Al", 0.0528, 0.3098, 0.104], ["Al", 0.9835, 0.508, 0.9266], ["O", 0.2304, 0.3525, 0.6398], ["Al", 0.5773, 0.2731, 0.7222], ["O", 0.5321, 0.1853, 0.8468], ["Al", 0.999, 0.5649, 0.5313], ["Al", 0.7833, 0.1235, 0.701], ["Al", 0.3873, 0.1243, 0.8369], ["O", 0.8461, 0.2017, 0.8242], ["O", 0.1195, 0.6481, 0.6098], ["O", 0.5175, 0.8151, 0.3825], ["Al", 0.9251, 0.7285, 0.3165], ["Al", 0.6601, 0.7486, 0.3432], ["O", 0.8275, 0.4447, 0.2419], ["O", 0.3414, 0.8065, 0.6533], ["Al", 0.6956, 0.8698, 0.8613], ["O", 0.0457, 0.8265, 0.8058], ["Be", 0.5954, 0.7993, 0.1152], ["Be", 0.8105, 0.9594, 0.3546], ["Be", 0.5544, 0.9692, 0.1733], ["O", 0.9169, 0.7162, 0.5902], ["Al", 0.5806, 0.6414, 0.9437], ["Al", 0.7953, 0.2077, 0.971], ["O", 0.4152, 0.0772, 0.9863], ["O", 0.546, 0.1046, 0.1769], ["Be", 0.9524, 0.0986, 0.2204], ["Al", 0.0858, 0.3358, 0.5728], ["O", 0.919, 0.0026, 0.4527], ["O", 0.9232, 0.1855, 0.3259], ["O", 0.3393, 0.4055, 0.4266]]}, "structure_after_r2scan": {"lattice_angstrom": [[11.221, -0.161, -0.101], [-0.161, 11.382, 0.117], [-0.101, 0.117, 11.309]], "sites_fractional": [["O", 0.3905, 0.6094, 0.248], ["Al", 0.7201, 0.482, 0.7836], ["Al", 0.4059, 0.7972, 0.8031], ["Be", 0.928, 0.1423, 0.4718], ["O", 0.5114, 0.2116, 0.4089], ["O", 0.0707, 0.1548, 0.1774], ["O", 0.3119, 0.076, 0.5106], ["O", 0.3671, 0.5376, 0.6703], ["Al", 0.5573, 0.1687, 0.0187], ["O", 0.037, 0.3599, 0.2572], ["Al", 0.2315, 0.5186, 0.3955], ["O", 0.5005, 0.982, 0.5457], ["O", 0.6188, 0.1385, 0.6437], ["Be", 0.2519, 0.0944, 0.3937], ["O", 0.7406, 0.9889, 0.7549], ["O", 0.8474, 0.1999, 0.5743], ["O", 0.132, 0.8968, 0.5744], ["Be", 0.0012, 0.7187, 0.0736], ["Al", 0.8995, 0.3298, 0.7385], ["O", 0.7091, 0.5787, 0.6625], ["O", 0.9332, 0.4182, 0.5964], ["O", 0.4678, 0.8733, 0.1267], ["Be", 0.8072, 0.3372, 0.5506], ["O", 0.9016, 0.2489, 0.0818], ["O", 0.8369, 0.884, 0.9621], ["Al", 0.4866, 0.367, 0.3986], ["O", 0.0658, 0.2113, 0.485], ["O", 0.2234, 0.6406, 0.025], ["Al", 0.0578, 0.9329, 0.4371], ["Al", 0.7571, 0.7279, 0.6142], ["Al", 0.8528, 0.2956, 0.2279], ["Al", 0.0536, 0.7782, 0.6538], ["O", 0.7812, 0.7643, 0.7782], ["O", 0.246, 0.2033, 0.3092], ["Al", 0.2251, 0.1492, 0.1636], ["O", 0.6918, 0.5357, 0.9243], ["Al", 0.9805, 0.5156, 0.2382], ["Al", 0.1777, 0.3305, 0.7856], ["O", 0.4691, 0.3048, 0.0399], ["Al", 0.3311, 0.3255, 0.9789], ["O", 0.2131, 0.287, 0.0759], ["O", 0.2779, 0.2365, 0.8609], ["Al", 0.9087, 0.787, 0.8681], ["Al", 0.3851, 0.7352, 0.3492], ["Al", 0.4646, 0.1351, 0.5452], ["O", 0.4732, 0.6543, 0.8367], ["O", 0.6181, 0.6859, 0.2056], ["Be", 0.713, 0.4018, 0.3163], ["O", 0.314, 0.8557, 0.9242], ["Al", 0.2505, 0.6474, 0.1764], ["O", 0.1197, 0.459, 0.8626], ["O", 0.0436, 0.276, 0.7281], ["O", 0.9418, 0.6631, 0.1777], ["Al", 0.58, 0.4109, 0.974], ["O", 0.1131, 0.4631, 0.4803], ["Al", 0.6063, 0.9602, 0.6639], ["Be", 0.5892, 0.9175, 0.4615], ["Al", 0.1718, 0.7785, 0.9242], ["Al", 0.7865, 0.9618, 0.0852], ["Al", 0.5284, 0.5597, 0.1999], ["O", 0.0458, 0.8257, 0.3255], ["Al", 0.3615, 0.9445, 0.0427], ["O", 0.4372, 0.2623, 0.6355], ["O", 0.3049, 0.6512, 0.4602], ["O", 0.2699, 0.7863, 0.2488], ["O", 0.6782, 0.2971, 0.9986], ["O", 0.166, 0.9988, 0.3445], ["O", 0.8762, 0.4497, 0.832], ["O", 0.6736, 0.8546, 0.569], ["Al", 0.2391, 0.56, 0.8964], ["Al", 0.2915, 0.9526, 0.612], ["O", 0.7085, 0.262, 0.2738], ["O", 0.6726, 0.9003, 0.1676], ["O", 0.7272, 0.3472, 0.6901], ["O", 0.5187, 0.5351, 0.0499], ["Al", 0.6174, 0.1435, 0.3137], ["O", 0.9503, 0.5931, 0.3863], ["O", 0.2464, 0.0012, 0.1304], ["O", 0.7125, 0.0789, 0.0084], ["O", 0.5511, 0.422, 0.8028], ["O", 0.9725, 0.6646, 0.9463], ["O", 0.6272, 0.7801, 0.9807], ["O", 0.3363, 0.0245, 0.7379], ["O", 0.88, 0.9934, 0.2051], ["O", 0.8035, 0.8162, 0.3459], ["Al", 0.1562, 0.889, 0.2187], ["O", 0.5719, 0.4434, 0.2913], ["Al", 0.0859, 0.2342, 0.3331], ["O", 0.7382, 0.4046, 0.456], ["Al", 0.2807, 0.6601, 0.6233], ["Al", 0.6608, 0.5157, 0.5264], ["O", 0.1564, 0.5567, 0.2604], ["O", 0.6858, 0.6508, 0.4594], ["O", 0.2362, 0.6849, 0.807], ["O", 0.013, 0.4598, 0.0698], ["Al", 0.3712, 0.4027, 0.5901], ["O", 0.6761, 0.0128, 0.3794], ["O", 0.0983, 0.8199, 0.0701], ["O", 0.5243, 0.4407, 0.5326], ["O", 0.347, 0.4567, 0.8942], ["O", 0.5444, 0.8835, 0.7895], ["Be", 0.4412, 0.5222, 0.7904], ["Al", 0.0555, 0.3147, 0.1067], ["Al", 0.9826, 0.5102, 0.9285], ["O", 0.2284, 0.3555, 0.6436], ["Al", 0.5731, 0.2779, 0.7224], ["O", 0.5341, 0.1889, 0.8472], ["Al", 0.9998, 0.5647, 0.5319], ["Al", 0.7709, 0.129, 0.6969], ["Al", 0.3868, 0.1257, 0.8355], ["O", 0.8394, 0.2027, 0.8221], ["O", 0.1213, 0.6475, 0.6107], ["O", 0.5204, 0.8139, 0.379], ["Al", 0.9242, 0.7284, 0.3159], ["Al", 0.6606, 0.748, 0.3422], ["O", 0.8283, 0.4451, 0.2404], ["O", 0.3432, 0.8055, 0.6516], ["Al", 0.695, 0.8698, 0.8598], ["O", 0.0498, 0.8239, 0.8053], ["Be", 0.5942, 0.7996, 0.1145], ["Be", 0.8124, 0.9586, 0.3541], ["Be", 0.5577, 0.9676, 0.1743], ["O", 0.9176, 0.715, 0.5919], ["Al", 0.5847, 0.6397, 0.9464], ["Al", 0.7951, 0.2081, 0.9702], ["O", 0.4173, 0.076, 0.984], ["O", 0.5468, 0.1019, 0.1777], ["Be", 0.9512, 0.1015, 0.2211], ["Al", 0.0832, 0.3361, 0.575], ["O", 0.9221, 0.0021, 0.4508], ["O", 0.9201, 0.1851, 0.3246], ["O", 0.3364, 0.4063, 0.426]]}, "run_times": ["r²SCAN and HSE06 on the channel's crystal in our DFT code (8 atoms): 8 s on 16 vCPUs (Intel Xeon).", "melt and quench of the insulator on the channel with PET-MAD, 10 runs (300 atoms): 827 to 1,998 s each on 16 vCPUs (AMD EPYC, Intel Xeon).", "r²SCAN relaxation of the stack in our DFT code, 10 runs (396 atoms): 160 to 632 s each on 16 vCPUs (Intel Xeon).", "melt, quench and vibrations of the glass with PET-MAD, on its energy's gradient, 6 runs (132 atoms): 3,872 to 4,116 s each on 4 vCPUs (Intel Xeon).", "r²SCAN relaxation of the glass in our DFT code, 6 runs (132 atoms): 118 to 235 s each on 16 vCPUs (AMD EPYC).", "levels of the glass in our DFT code, once with HSE06 and twice with dielectric-dependent PBE0, 6 runs (132 atoms): 149 to 251 s each on 16 vCPUs (AMD EPYC, Intel Xeon)."]}